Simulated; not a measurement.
{"formula": "CeU2O7", "space_group": "C2/m", "property": "orbital make-up of the electronic states", "method": {"name": "r²SCAN+U (U = 1 eV on Ce and 1 eV on uranium), with Löwdin's projections of the states", "program": "dft", "known_error": "We haven't tested it with a U on an f shell, and without a U another choice of orbitals often changes a share by 10 to 60% of itself, and typically moves a centre by 0.1 eV, or by 0.3 for an early metal's d and 0.7 for a metal's p."}, "notes": ["The DFT code projects the states on free atoms' orbitals, made orthogonal by Löwdin's method, and our own script averages over energy, so counts and shares are approximate.", "A shell's centre is the mean energy of the middle 80% of its filled states, over all its element's atoms, and its marks are the means around their 10% and 90% points. Its count includes its share of the bonds, so a formally empty shell has one too.", "What a shell has below the lowest energy that is counted, as in the 2s bands of N, O and F, is left out, so its count can be short.", "Energies are from the valence-band top, and states are counted down to −12 eV. A shell may have gaps between its marks, so its centre is a mean and needn't be a level. Weight in a distant band can pull a mark far out, and the centre too.", "The U lowers the filled states of the shell that it acts on and raises the empty ones, so these figures depend on its size.", "In reality the 5f states of U are much changed by spin–orbit coupling and by correlation, which are left out, so their figures are only a rough guide.", "The shares of the highest filled and the lowest empty state are means over any states that are degenerate with them. Those within 0.3 eV can differ, since a flatter band nearby can outweigh that state.", "The rest of the states lies in shells that aren't named, such as most elements' outer s, or in no orbital, as between the atoms. Most metals' empty p shells aren't projected on, so their neighbours' counts and shares take in part of that weight.", "The d shells of Ce and U are wide enough to take in part of the neighbours' states, so their weight in the filled states can be too high.", "These states are calculated without spin–orbit coupling, which would split Ce 4f, and could mix or swap the make-up of the band edges.", "The remaining notes are on the crystal's structure and ground state.", "The ground state's moments on uranium are the spins alone, without the orbital moments that spin–orbit coupling brings. The real moments on uranium, and their order, may be quite different, or they may vanish.", "The ground state's two gaps alone don't show whether spin–orbit coupling has inverted the bands.", "In our tests on UO₂, CeO₂ and CeF₃, the gap in r²SCAN+U was about 1 to 3 eV too narrow (against the measured gaps in Chen and Kaltsoyannis, J. Phys. Chem. C 126, 11426, 2022; Lukens et al., Chemical Science, 2023; and Itoh et al., Journal of Luminescence, 2009).", "With spin–orbit coupling a gap in r²SCAN+U is usually too narrow, unless the bands are inverted, so it needn't be nearer the real one than the gap without.", "r²SCAN+U can choose the wrong magnetic order, or give one to a crystal that really has none."], "caution": "The crystal's structure or ground state is in some doubt; see the notes after the results.", "structure": {"cell": {"a": 6.521, "b": 3.995, "c": 10.594, "beta": 103.73}, "sites": [["Ce", "2a", 0, 0, 0], ["U", "4i", 0.4407, 0, 0.2994], ["O", "2d", 0, 0.5, 0.5], ["O", "4i", 0.0802, 0, 0.2221], ["O", "4i", 0.2205, 0, 0.6672], ["O", "4i", 0.3638, 0, 0.0785]], "relaxed_in": "r²SCAN+U (U = 1 eV on Ce and 1 eV on uranium)", "starting_structure": "a calculated one from the Alexandria database"}, "values": {"filled_shells": {"Ce 5d": {"electrons_per_atom": 1.3, "centre_eV": -4.62, "lower_mark_eV": -5.6, "upper_mark_eV": -3.0}, "Ce 4f": {"electrons_per_atom": 0.8, "centre_eV": -2.95, "lower_mark_eV": -4.3, "upper_mark_eV": -1.6}, "U 6d": {"electrons_per_atom": 1.5, "centre_eV": -4.46, "lower_mark_eV": -5.6, "upper_mark_eV": -2.6}, "U 5f": {"electrons_per_atom": 2.4, "centre_eV": -2.01, "lower_mark_eV": -4.1, "upper_mark_eV": -0.1}, "O 2p": {"electrons_per_atom": 4.6, "centre_eV": -3.42, "lower_mark_eV": -5.2, "upper_mark_eV": -1.8}}, "shares_within_0.3_eV_of_the_valence_band_top_percent": {"U 5f": 79, "O 2p": 16, "Ce 4f": 2, "U 6d": 1, "the rest": 2}, "shares_within_0.3_eV_of_the_conduction_band_bottom_percent": {"Ce 4f": 95, "O 2p": 2, "U 5f": 2}, "shares_of_the_highest_filled_state_percent": {"U 5f": 73, "O 2p": 22, "Ce 4f": 1, "Ce 5d": 1, "U 6d": 1, "the rest": 1}, "shares_of_the_lowest_empty_state_percent": {"Ce 4f": 97, "U 5f": 2, "U 6d": 1}}, "ground_state": {"method": "r²SCAN+U", "program": "dft", "energy_above_hull_meV_per_atom": 62, "magnetic_order": "antiferromagnetic"}, "notes_on_the_results": {"notes": ["The remaining notes are on the crystal's structure and ground state.", "The crystal's relaxation began in space group R-3m with 10 atoms in the primitive cell, and didn't keep that symmetry.", "The electrons with a U may settle in several states, and this is the lowest that a search found in this cell. An order of f orbitals can distort a crystal far more here than it really does."]}, "run_times": {"this_property": ["r²SCAN+U single point with density of states (20 atoms, 120 k-points, 810-point k-mesh for the density of states, spin-polarised): 3.8 min on 16 vCPUs (Intel Xeon)."]}}